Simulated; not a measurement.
{"formula": "ZrTe", "space_group": "P-6m2", "property": "surface energy and work function", "of": {"face": "(1 0 -1 0)", "terminations": ["Zr, with Te at 1.10 Å beneath it as cut", "Te, with Zr at 1.10 Å beneath it as cut"]}, "method": {"name": "r²SCAN on a slab", "program": "dft", "known_error": "In our r²SCAN tests, work functions were 0.2 eV too low on average and up to 0.7 (37 faces of 16 crystals), and five elements' mean surface energies within 21% of measurement; compounds' are untested."}, "notes": ["The surface stress is rough: in our test on one face of a metal, it went from 0.8 to 1.9 N/m with the mesh and the thickness.", "The cut breaks 13.6 Zr–Te (2.93 Å) bonds per nm², for the two new faces together.", "The slab's two sides differ, so its energy and stress are their means, and any pair of numbers is in the order of the terminations.", "The slab is bare and stoichiometric. A learned potential (PET-OMat) chose its cut and starting positions, from which r²SCAN relaxed it, with its middle held. A reconstruction may have been missed, and no other thickness was tried.", "The values leave out spin–orbit coupling."], "caution": "The crystal's structure or ground state is in some doubt; see the notes after the results.", "structure": {"cell": {"a": 3.806, "c": 3.869}, "sites": [["Zr", "1a", 0, 0, 0], ["Te", "1d", "1/3", "2/3", 0.5]], "relaxed_in": "r²SCAN", "starting_structure": "a measured one from the Crystallography Open Database", "slab": {"atoms": 10, "thickness_A": 16.5, "surface_cell": {"a": 3.81, "b": 3.87, "gamma": 90.0}}}, "values": {"mean_surface_energy_J_per_m2": 1.29, "work_function_eV": [3.59, 4.49], "mean_tensile_surface_stress_averaged_over_directions_N_per_m": 0.6, "outer_atoms_move_out_from_slab_middle_A": [{"Zr": -0.19}, {"Te": 0.1}]}, "ground_state": {"method": "r²SCAN", "program": "dft", "energy_above_hull_meV_per_atom": 0, "magnetic_order": "none"}, "notes_on_the_results": {"notes": ["The remaining notes are on the crystal's structure and ground state.", "The ground state's bands, in r²SCAN, touch or overlap only slightly, and that functional can close a real gap."]}, "run_times": {"this_property": ["The learned potential PET-OMat, first guess at the structure, which DFT may not use (2 atoms): 9 s on 4 vCPUs (AMD EPYC).", "The learned potential PET-OMat, screening and relaxations of candidate slabs, 4 runs (at most 112 atoms): from 17 s (1 face) to 67 s (12 faces) on 16 vCPUs (AMD EPYC), summing to 2.1 min.", "r²SCAN relaxation in a fixed cell, 4 runs (cell with vacuum): from 79 s (10 atoms, 100 k-points, 6 steps) to 11 min (32 atoms, 30 k-points, 8 steps) on 16 vCPUs, summing to 15 min.", "r²SCAN single point, 3 runs (cell with vacuum): from 25 s (16 atoms, 126 k-points) to 2.5 min (32 atoms, 70 k-points) on 16 vCPUs (AMD EPYC), summing to 3.6 min.", "r²SCAN single point, 5 runs: from 34 s (2 atoms, 4,410 k-points) to 61 s (4 atoms, 2,450 k-points) on 4 vCPUs (AMD EPYC), summing to 3.8 min.", "Together these used 5.9 vCPU-hours.", "These runs were for 4 cuts of its faces together."]}}